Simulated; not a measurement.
{"formula": "CsLiF2", "space_group": "C2/c", "property": "Bader charges", "method": {"name": "r²SCAN, with Bader's analysis of the density", "program": "our DFT code", "known_error": "In our tests on over 100 crystals, our DFT code's and VASP's mean charges of an element differed by 0.01 e in the median, and by about 0.3 e at most, in perchlorates, where our DFT code's match a calculation with all the electrons."}, "notes": ["A Bader charge is not an oxidation state: in a salt it's usually smaller, and in an alloy it also counts how the atoms share the space.", "Our own script averages the atoms' charges, and gives any maximum of the density on a bond between two like atoms of a non-metal or metalloid to those atoms.", "The remaining notes are on the crystal's structure and ground state.", "The gap of a halide in r²SCAN is typically 25 to 35% too narrow, by our tests."], "values": {"mean_charges_e": {"Cs": 0.9, "Li": 0.9, "F": -0.9}, "mean_basin_volumes_Å3": {"Cs": 33.4, "Li": 2.9, "F": 17.2}}, "structure": {"cell": {"a": 5.999, "b": 11.65, "c": 8.116, "beta": 93.58}, "sites": [["Cs", "8f", 0.239, 0.0919, 0.4305], ["Li", "8f", 0.2466, 0.2005, 0.8613], ["F", "4e", 0, 0.3219, 0.25], ["F", "4e", 0, 0.8637, 0.25], ["F", "8f", 0.2264, 0.356, 0.9231]], "relaxed_in": "r²SCAN", "starting_structure": "a measured one from the Crystallography Open Database"}, "ground_state": {"method": "r²SCAN", "program": "our DFT code", "energy_above_hull_meV_per_atom": 0, "magnetic_order": "none"}, "run_times": {"this_property": ["Our DFT code, r²SCAN single point with Bader charges (16 atoms, 160 k-points): 8 s on 16 vCPUs (AMD EPYC)."]}}